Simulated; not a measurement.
{"formula": "KPrPdO3", "space_group": "C2/m", "property": "effective masses", "method": {"name": "r²SCAN without spin–orbit coupling or phonons, as the bare bands' conductivity masses, averaged over each edge's carriers at 300 K", "program": "Our DFT code and BoltzTraP2 26.3.1"}, "notes": ["A carrier's mass is the harmonic mean over directions.", "The distance to the next band is the least at one k-point, among the states within 0.1 eV of the edge.", "Real 4f levels, which are left out, can lie within the gap, and then take the place of a band edge.", "Values are capped at 50 mₑ. A heavier mass is only rough, and the interpolation's noise can make it far too light.", "Coordinates of k are in the reciprocal axes of the conventional cell.", "The remaining notes are on the crystal's structure and ground state.", "Pr is calculated as trivalent, with its 4f electrons held in the core, so their moment and levels are left out. Its PAW file is pslibrary's, regenerated with an added f projector that was set by agreement with VASP.", "Pr's filled 4f level can really lie above the anions' bands, and narrow the gap greatly."], "caution": "Some of these results are doubtful; see the notes after them.", "values": {"electron_mass_mₑ": 0.52, "electron_masses_by_direction_mₑ": {"along b": 0.18, "at 3° from a": 8.4, "at 3° from the normal to the ab plane": 38}, "electron_density_of_states_mass_mₑ": 2.4, "effective_density_of_conduction_states_at_300_K_per_cm3": 9.5e+19, "conduction_bottom_at": "zone-boundary point k = (1, 0, 0)", "distance_to_the_next_conduction_band_eV": 0.09, "hole_mass_mₑ": 3.2, "hole_masses_by_direction_mₑ": {"along b": 1.2, "along c": 15, "normal to the bc plane": "over 50"}, "hole_density_of_states_mass_mₑ": 8.1, "effective_density_of_valence_states_at_300_K_per_cm3": 5.8e+20, "valence_top_at": "zone-boundary point k = (0.5, 0.5, 0)", "distance_to_the_next_valence_band_eV": 0.02}, "structure": {"cell": {"a": 13.348, "b": 3.966, "c": 7.435, "beta": 105.3}, "sites": [["K", "4i", 0.1425, 0, 0.0652], ["Pr", "4i", 0.1495, 0, 0.5806], ["Pd", "4i", 0.4939, 0, 0.7279], ["O", "4i", 0.0064, 0, 0.3028], ["O", "4i", 0.3332, 0, 0.6359], ["O", "4i", 0.3484, 0, 0.2157]], "relaxed_in": "r²SCAN", "starting_structure": "a measured one from the Crystallography Open Database"}, "ground_state": {"method": "r²SCAN", "program": "our DFT code", "energy_above_hull_meV_per_atom": 0, "magnetic_order_without_4f_moments": "none"}, "notes_on_the_results": {"notes": ["Holes, whose edge lies at the zone-boundary point k = (0.5, 0.5, 0): 1.17 mₑ along b, 15.0 along c and 250 normal to the bc plane, with a harmonic mean of 3.24. Their density-of-states mass, with all bands and valleys, is 8.08 mₑ. At the edge's own wavevector, the next band lies 0.06 eV lower. Among the states within 0.1 eV of the edge, that vertical distance falls to about 0.02 eV.", "The gap of these bands, 0.83 eV, is well under HSE06's, 2.32, so a light band's mass is probably too light.", "The remaining notes are on the crystal's structure and ground state.", "In our tests on compounds of Rh, Ir, Pd, Pt or Au with oxygen or a halogen, so narrow a gap in r²SCAN was typically 45 to 65% narrower than HSE06's, which may itself be too wide."], "on_the_method": {"known_error": "We have no test on bands as narrow as its holes', whose masses depend strongly on the functional, and whose real carriers often hop as small polarons."}}, "run_times": {"this_property": ["Our DFT code, r²SCAN single point with band energies, 5 runs (12 atoms, 128 k-points): from 9 s (bands at 82 k-points) to 15 s (bands at 294 k-points) on 16 vCPUs (AMD EPYC), summing to 57 s.", "BoltzTraP2, band interpolation and Boltzmann transport (12 atoms, 6 bands, 591 irreducible k-points): 8 s on 4 vCPUs (AMD EPYC).", "Together these used 16 vCPU-minutes."]}}